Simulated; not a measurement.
{"formula": "KNaMoO4", "space_group": "P2_1/m", "property": "spin–orbit splittings at the band edges", "method": {"name": "r²SCAN with spin–orbit coupling", "program": "dft", "known_error": "In our tests on 11 semiconductors with no atom heavier than tellurium, r²SCAN's split-off energies were typically 5% under the measured ones (in Carrier and Wei, arXiv:cond-mat/0403409), while its gaps are usually too narrow, and its spin splittings have had only one test against measurement (Sakano et al., arXiv:1205.3005)."}, "notes": ["The bands, and so the gap, were made self-consistent with spin–orbit coupling, with no atom moved.", "The crystal has an inversion, which with time reversal keeps every level twofold, so no band's spins are split.", "Coordinates of k are in the reciprocal axes of the conventional cell.", "The remaining notes are on the crystal's structure and ground state.", "In a wide-gap oxide of Ti, V, Nb, Ta, Mo or W, the gap in r²SCAN is typically 0 to 15% below the measured edge of absorption, by our tests."], "values": {"r²SCAN_gap_without_the_coupling_eV": 4.92, "r²SCAN_gap_with_the_coupling_eV": 4.92, "valence_top_at": "near k = (0.33, 0, −0.08)", "conduction_bottom_at": "Γ", "valence_spin_splitting_meV": 0, "valence_spin_splitting_coefficient_α_eV_Å": 0, "conduction_spin_splitting_meV": 0, "conduction_spin_splitting_coefficient_α_eV_Å": 0}, "structure": {"cell": {"a": 6.032, "b": 6.127, "c": 7.078, "beta": 107.04}, "sites": [["K", "2e", 0.2249, 0.25, 0.4454], ["Na", "2e", 0.3135, 0.25, 0.9696], ["Mo", "2e", 0.77, 0.25, 0.8339], ["O", "2e", 0.9512, 0.25, 0.0787], ["O", "2e", 0.9503, 0.25, 0.6767], ["O", "4f", 0.4197, 0.5217, 0.2099]], "relaxed_in": "r²SCAN", "starting_structure": "a calculated one from the Alexandria database"}, "ground_state": {"method": "r²SCAN", "program": "dft", "energy_above_hull_meV_per_atom": 58, "magnetic_order": "none"}, "notes_on_the_results": {"notes": ["Without the coupling, neither edge is a threefold level that lies clear of the other bands, so no split-off energy is given."]}, "run_times": {"this_property": ["r²SCAN+SOC single point with band energies (14 atoms, 40 k-points, with a search for the band edges over many further k-points): 16 s on 16 vCPUs (Intel Xeon)."]}}